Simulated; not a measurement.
{"series": "added X (14.9 per nm², or 8 for each (1×1) cell of the unreconstructed face), on bare 4H-SiC(11-20)", "what_changes": "the halogen X", "about": "These values are gathered from the members' own records, and the series may have further members that aren't given here. A pair of members is compared in the methods that have both. The methods disagree on it if two put it in opposite orders, each by more than any stated margin, and it's otherwise too close to tell if one is within that margin. Signs are counted likewise. A percentage is null where the mean size is within the margin. Agreement between methods doesn't show that they're right.", "quantities": [{"quantity": "the mean energy of 1/2 X₂(g) → X(surface), in eV", "methods_and_checks": ["r²SCAN+rVV10, on the lowest structures that a search on learned potentials and DFT's relaxations found. A mean or a change counts from the starting surface. RPBE, rev-vdW-DF2 and HSE06 are single points on the r²SCAN+rVV10 structures and lattice, and of those only rev-vdW-DF2 has dispersion. The cell keeps the untreated lattice, so a modified layer can be strained. Energies have no zero-point, thermal or spin–orbit terms, and none is a barrier. Against measurements, r²SCAN+rVV10 overbound atoms on metals by a mean 12% of their bonds (28% for halogens), where RPBE erred by 5%, and its shifts of levels were off by 38%. Both missed our marks. No binding energy was checked on a semiconductor."], "members": [{"member": "F", "note": "Back bonds broken in the cell: 10. Added atoms that lie beneath a neighbour: 0. Atoms other than H, N, O, S and halogens that lie over 1.2 Å from the starting places that they best match: 2 C (up to 2.5 Å) and 2 Si (up to 3.3 Å; 2 lifted by over 1.5 Å, and at most 1.9). New bonds among the surface's own atoms: 4 C–C and 2 C–Si.", "r²SCAN+rVV10": -4.47, "RPBE": -3.88, "rev-vdW-DF2": -4.21, "HSE06": -4.28}, {"member": "Cl", "note": "Back bonds broken in the cell: 12. Added atoms that lie beneath a neighbour: 0. Atoms other than H, N, O, S and halogens that lie over 1.2 Å from the starting places that they best match: 4 C (up to 4.5 Å; 2 lifted by over 1.5 Å, and at most 2.4) and 2 Si (up to 4.8 Å; 2 lifted by over 1.5 Å, and at most 4.4). New bonds among the surface's own atoms: 4 C–C.", "r²SCAN+rVV10": -1.93, "RPBE": -1.43, "rev-vdW-DF2": -1.77, "HSE06": -1.69}, {"member": "Br", "note": "Back bonds broken in the cell: 12. Added atoms that lie beneath a neighbour: 0. Atoms other than H, N, O, S and halogens that lie over 1.2 Å from the starting places that they best match: 4 C (up to 4.7 Å; 2 lifted by over 1.5 Å, and at most 2.5) and 2 Si (up to 5.0 Å; 2 lifted by over 1.5 Å, and at most 4.5). New bonds among the surface's own atoms: 4 C–C.", "r²SCAN+rVV10": -1.32, "RPBE": -0.75, "rev-vdW-DF2": -1.18, "HSE06": -1.04}], "agreement": {"margin": 0.03, "all methods": {"on_each_member's_sign": {"agree": 3, "disagree": 0}, "on_each_pair's_order": {"agree": 3, "disagree": 0}}, "RPBE against r²SCAN+rVV10": {"on_each_member's_sign": {"agree": 3, "disagree": 0}, "on_each_pair's_order": {"agree": 3, "disagree": 0}, "mean_difference": 0.553, "mean_absolute_difference_as_percent_of_the_mean_size": 21.5, "mean_absolute_difference_in_changes_between_members_as_percent_of_their_mean_size": 2.9}, "rev-vdW-DF2 against r²SCAN+rVV10": {"on_each_member's_sign": {"agree": 3, "disagree": 0}, "on_each_pair's_order": {"agree": 3, "disagree": 0}, "mean_difference": 0.187, "mean_absolute_difference_as_percent_of_the_mean_size": 7.3, "mean_absolute_difference_in_changes_between_members_as_percent_of_their_mean_size": 3.8}, "HSE06 against r²SCAN+rVV10": {"on_each_member's_sign": {"agree": 3, "disagree": 0}, "on_each_pair's_order": {"agree": 3, "disagree": 0}, "mean_difference": 0.237, "mean_absolute_difference_as_percent_of_the_mean_size": 9.2, "mean_absolute_difference_in_changes_between_members_as_percent_of_their_mean_size": 2.9}}}, {"quantity": "the rise of the vacuum level over the slab's inside, in eV", "methods_and_checks": ["r²SCAN+rVV10, on the lowest structures that a search on learned potentials and DFT's relaxations found. A mean or a change counts from the starting surface. RPBE, rev-vdW-DF2 and HSE06 are single points on the r²SCAN+rVV10 structures and lattice, and of those only rev-vdW-DF2 has dispersion. The cell keeps the untreated lattice, so a modified layer can be strained. Energies have no zero-point, thermal or spin–orbit terms, and none is a barrier. Against measurements, r²SCAN+rVV10 overbound atoms on metals by a mean 12% of their bonds (28% for halogens), where RPBE erred by 5%, and its shifts of levels were off by 38%. Both missed our marks. No binding energy was checked on a semiconductor. A rebuilt layer's shift of levels depends on the structure that its search ended in, which all the methods share. In 76 such layers a second search moved it by a mean 22% (0.24 eV) in r²SCAN+rVV10, and by up to 2 eV, with a change of sign. It moved 78 plain overlayers' shifts by a mean 4%, and seven of those by 0.05 to 0.5 eV."], "members": [{"member": "F", "r²SCAN+rVV10": 1.98, "RPBE": 1.91, "rev-vdW-DF2": 1.88, "HSE06": 2.18}, {"member": "Cl", "r²SCAN+rVV10": 0.79, "RPBE": 0.78, "rev-vdW-DF2": 0.69, "HSE06": 0.89}, {"member": "Br", "r²SCAN+rVV10": 0.58, "RPBE": 0.51, "rev-vdW-DF2": 0.43, "HSE06": 0.66}], "agreement": {"margin": 0.03, "all methods": {"on_each_member's_sign": {"agree": 3, "disagree": 0}, "on_each_pair's_order": {"agree": 3, "disagree": 0}}, "RPBE against r²SCAN+rVV10": {"on_each_member's_sign": {"agree": 3, "disagree": 0}, "on_each_pair's_order": {"agree": 3, "disagree": 0}, "mean_difference": -0.05, "mean_absolute_difference_as_percent_of_the_mean_size": 4.5, "mean_absolute_difference_in_changes_between_members_as_percent_of_their_mean_size": 4.3}, "rev-vdW-DF2 against r²SCAN+rVV10": {"on_each_member's_sign": {"agree": 3, "disagree": 0}, "on_each_pair's_order": {"agree": 3, "disagree": 0}, "mean_difference": -0.117, "mean_absolute_difference_as_percent_of_the_mean_size": 10.4, "mean_absolute_difference_in_changes_between_members_as_percent_of_their_mean_size": 3.6}, "HSE06 against r²SCAN+rVV10": {"on_each_member's_sign": {"agree": 3, "disagree": 0}, "on_each_pair's_order": {"agree": 3, "disagree": 0}, "mean_difference": 0.127, "mean_absolute_difference_as_percent_of_the_mean_size": 11.3, "mean_absolute_difference_in_changes_between_members_as_percent_of_their_mean_size": 8.6}}}, {"quantity": "the energy to take off SiX₃(g), in eV", "methods_and_checks": ["r²SCAN+rVV10. Each value is one local removal from the lowest structure that a search found, with ligands from within 5 Å. What stays behind was only relaxed, so a value is an upper bound, and can jump by several eV between members with the atom that was within reach and how well its hole heals. All the methods share those structures, so their agreement doesn't make such a jump a trend in etching. None has been checked against a measurement. RPBE, rev-vdW-DF2 and HSE06 are single points on the r²SCAN+rVV10 structures and lattice, and of those only rev-vdW-DF2 has dispersion. The cell keeps the untreated lattice, so a modified layer can be strained. Energies have no zero-point, thermal or spin–orbit terms, and none is a barrier."], "members": [{"member": "F", "note": "Bonds cut: 1 C–Si. It had 3 of its 3 ligands already.", "r²SCAN+rVV10": 3.48, "RPBE": 2.2, "rev-vdW-DF2": 3.3, "HSE06": 2.98}, {"member": "Cl", "note": "Bonds cut: 3 C–Si and 3 Si–Cl. It had 1 of its 3 ligands, and took 2 from other atoms.", "r²SCAN+rVV10": 4.61, "RPBE": 1.95, "rev-vdW-DF2": 4.23, "HSE06": 3.76}, {"member": "Br", "note": "Bonds cut: 1 C–Si. It had 3 of its 3 ligands already. With the rest in its lowest known form it would be 3.34 eV in r²SCAN+rVV10.", "r²SCAN+rVV10": 4.36, "RPBE": 2.88, "rev-vdW-DF2": 4.16, "HSE06": 3.83}], "agreement": {"margin": 0.03, "all methods": {"on_each_member's_sign": {"agree": 3, "disagree": 0}, "on_each_pair's_order": {"agree": 1, "disagree": 2}}, "RPBE against r²SCAN+rVV10": {"on_each_member's_sign": {"agree": 3, "disagree": 0}, "on_each_pair's_order": {"agree": 1, "disagree": 2}, "mean_difference": -1.81, "mean_absolute_difference_as_percent_of_the_mean_size": 43.5, "mean_absolute_difference_in_changes_between_members_as_percent_of_their_mean_size": 122.1}, "rev-vdW-DF2 against r²SCAN+rVV10": {"on_each_member's_sign": {"agree": 3, "disagree": 0}, "on_each_pair's_order": {"agree": 3, "disagree": 0}, "mean_difference": -0.253, "mean_absolute_difference_as_percent_of_the_mean_size": 6.1, "mean_absolute_difference_in_changes_between_members_as_percent_of_their_mean_size": 17.7}, "HSE06 against r²SCAN+rVV10": {"on_each_member's_sign": {"agree": 3, "disagree": 0}, "on_each_pair's_order": {"agree": 2, "disagree": 1}, "mean_difference": -0.627, "mean_absolute_difference_as_percent_of_the_mean_size": 15.1, "mean_absolute_difference_in_changes_between_members_as_percent_of_their_mean_size": 31.0}}}, {"quantity": "the energy to take off SiX₄(g), in eV", "methods_and_checks": ["r²SCAN+rVV10. Each value is one local removal from the lowest structure that a search found, with ligands from within 5 Å. What stays behind was only relaxed, so a value is an upper bound, and can jump by several eV between members with the atom that was within reach and how well its hole heals. All the methods share those structures, so their agreement doesn't make such a jump a trend in etching. None has been checked against a measurement. RPBE, rev-vdW-DF2 and HSE06 are single points on the r²SCAN+rVV10 structures and lattice, and of those only rev-vdW-DF2 has dispersion. The cell keeps the untreated lattice, so a modified layer can be strained. Energies have no zero-point, thermal or spin–orbit terms, and none is a barrier."], "members": [{"member": "F", "note": "Bonds cut: 1 C–Si and 3 Si–F. It had 3 of its 4 ligands, but by the net change it left 1 of those behind, and took 2 from other atoms.", "r²SCAN+rVV10": 2.0, "RPBE": 0.01, "rev-vdW-DF2": 1.48, "HSE06": 1.17}, {"member": "Cl", "note": "Bonds cut: 1 C–Si and 1 Si–Cl. It had 3 of its 4 ligands, and took 1 from other atoms.", "r²SCAN+rVV10": 0.41, "RPBE": -0.96, "rev-vdW-DF2": 0.37, "HSE06": -0.37}, {"member": "Br", "note": "Bonds cut: 1 C–Si and 1 Si–Br. It had 3 of its 4 ligands, and took 1 from other atoms.", "r²SCAN+rVV10": 0.13, "RPBE": -1.9, "rev-vdW-DF2": 0.07, "HSE06": -0.97}], "agreement": {"margin": 0.03, "all methods": {"on_each_member's_sign": {"agree": 0, "disagree": 2, "too_close_to_tell": 1}, "on_each_pair's_order": {"agree": 3, "disagree": 0}}, "RPBE against r²SCAN+rVV10": {"on_each_member's_sign": {"agree": 0, "disagree": 2, "too_close_to_tell": 1}, "on_each_pair's_order": {"agree": 3, "disagree": 0}, "mean_difference": -1.8, "mean_absolute_difference_as_percent_of_the_mean_size": 212.2, "mean_absolute_difference_in_changes_between_members_as_percent_of_their_mean_size": 35.3}, "rev-vdW-DF2 against r²SCAN+rVV10": {"on_each_member's_sign": {"agree": 3, "disagree": 0}, "on_each_pair's_order": {"agree": 3, "disagree": 0}, "mean_difference": -0.207, "mean_absolute_difference_as_percent_of_the_mean_size": 24.4, "mean_absolute_difference_in_changes_between_members_as_percent_of_their_mean_size": 25.7}, "HSE06 against r²SCAN+rVV10": {"on_each_member's_sign": {"agree": 1, "disagree": 2}, "on_each_pair's_order": {"agree": 3, "disagree": 0}, "mean_difference": -0.903, "mean_absolute_difference_as_percent_of_the_mean_size": 106.7, "mean_absolute_difference_in_changes_between_members_as_percent_of_their_mean_size": 17.1}}}, {"quantity": "the energy to take off CX₄(g), in eV", "methods_and_checks": ["r²SCAN+rVV10. Each value is one local removal from the lowest structure that a search found, with ligands from within 5 Å. What stays behind was only relaxed, so a value is an upper bound, and can jump by several eV between members with the atom that was within reach and how well its hole heals. All the methods share those structures, so their agreement doesn't make such a jump a trend in etching. None has been checked against a measurement. RPBE, rev-vdW-DF2 and HSE06 are single points on the r²SCAN+rVV10 structures and lattice, and of those only rev-vdW-DF2 has dispersion. The cell keeps the untreated lattice, so a modified layer can be strained. Energies have no zero-point, thermal or spin–orbit terms, and none is a barrier."], "members": [{"member": "F", "note": "Bonds cut: 2 C–C and 4 Si–F. It had none of its 4 ligands, and took 4 from other atoms.", "r²SCAN+rVV10": 6.83, "RPBE": 4.7, "rev-vdW-DF2": 6.27, "HSE06": 5.77}, {"member": "Cl", "note": "Bonds cut: 1 C–Si, 1 C–C and 4 Si–Cl. It had none of its 4 ligands, and took 4 from other atoms.", "r²SCAN+rVV10": 7.04, "RPBE": 5.25, "rev-vdW-DF2": 6.3, "HSE06": 6.22}, {"member": "Br", "note": "Bonds cut: 1 C–Si, 1 C–C and 5 Si–Br. It had none of its 4 ligands, and took 4 from other atoms.", "r²SCAN+rVV10": 5.76, "RPBE": 2.49, "rev-vdW-DF2": 4.89, "HSE06": 4.51}], "agreement": {"margin": 0.03, "all methods": {"on_each_member's_sign": {"agree": 3, "disagree": 0}, "on_each_pair's_order": {"agree": 2, "disagree": 0, "too_close_to_tell": 1}}, "RPBE against r²SCAN+rVV10": {"on_each_member's_sign": {"agree": 3, "disagree": 0}, "on_each_pair's_order": {"agree": 3, "disagree": 0}, "mean_difference": -2.4, "mean_absolute_difference_as_percent_of_the_mean_size": 36.6, "mean_absolute_difference_in_changes_between_members_as_percent_of_their_mean_size": 115.6}, "rev-vdW-DF2 against r²SCAN+rVV10": {"on_each_member's_sign": {"agree": 3, "disagree": 0}, "on_each_pair's_order": {"agree": 2, "disagree": 0, "too_close_to_tell": 1}, "mean_difference": -0.723, "mean_absolute_difference_as_percent_of_the_mean_size": 11.1, "mean_absolute_difference_in_changes_between_members_as_percent_of_their_mean_size": 24.2}, "HSE06 against r²SCAN+rVV10": {"on_each_member's_sign": {"agree": 3, "disagree": 0}, "on_each_pair's_order": {"agree": 3, "disagree": 0}, "mean_difference": -1.04, "mean_absolute_difference_as_percent_of_the_mean_size": 15.9, "mean_absolute_difference_in_changes_between_members_as_percent_of_their_mean_size": 33.6}}}]}